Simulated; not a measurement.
{"formula": "As2Se2S", "space_group": "C2/m", "property": "point defect", "of": {"defect": "Ge on As's site", "site": ["As", "4i", 0.1076, 0, 0.4223]}, "method": {"name": "HSE06 supercell at one k-point, with the atoms held where r²SCAN+rVV10 left them after a search in PBEsol, and corrected for its size", "program": "VASP 6.6.1, with our DFT code for the band gap and the permittivities, and pydefect 0.10.1 for the correction", "known_error": "Twenty donors' levels were 0.13 eV from measured ones on average, but the eight deeper than 0.1 eV were 0.3 off and the worst 1.2."}, "notes": ["Only the nearest neighbours are listed, so longer bonds may be left out."], "caution": "Some of these results are doubtful; see the notes after them.", "structure": {"cell": {"a": 13.73, "b": 3.672, "c": 9.455, "beta": 95.85}, "sites": [["As", "4i", 0.1076, 0, 0.4223], ["As", "4i", 0.2938, 0, 0.8689], ["Se", "4i", 0.2672, 0, 0.3302], ["Se", "4i", 0.4758, 0, 0.7204], ["S", "4i", 0.1431, 0, 0.9568]], "relaxed_in": "r²SCAN+rVV10", "starting_structure": "a calculated one, made by putting other elements into a structure from the Materials Project or the Crystallography Open Database and relaxing it with the learned potential PET-OMat"}, "values": {"host_band_gap_eV": 1.11, "stable_charges": [1, -1], "transition_levels": [{"charges": "+1/-1", "above_valence_band_eV": 0.21, "below_conduction_band_eV": 0.9}]}, "ground_state": {"method": "r²SCAN+rVV10", "program": "our DFT code", "energy_above_hull_meV_per_atom": 36, "magnetic_order": "none"}, "notes_on_the_results": {"notes": ["Charges from +1 to −1 were calculated, in a supercell of 50 atoms whose images lie 9.5 Å apart. There, at one mean-value k-point, away from Γ, VASP relaxed ten defect structures with PBEsol, and then, with r²SCAN+rVV10, the best at each charge that the defect held. A relaxation stops, often at its first step in the second functional, once it is predicted to gain under 4 meV more in the first or 8 meV in the second, and that gain is counted. One that runs out of steps may have up to 50 meV left. The size correction (after Kumagai and Oba) uses a static permittivity of 11 to 180 by axis. Of two sites it is on the one that is lowest at a charge of −1, by 0.09 eV in PBEsol. Its other charges were started only there, and on another site its levels may differ.", "VASP then ran HSE06 on three of the defect's structures and on the perfect cell, with the atoms held. Those are the states that were stable in r²SCAN or might become so, and the hybrid hasn't tested any other charge. The valence-band top is the perfect cell's highest level, moved by r²SCAN's step from its k-point to the true top, and the gap of 1.1 eV is HSE06's by our DFT code.", "As the Fermi level rises through the gap, the defect's charge goes from +1 to −1. (+1/−1) lies 0.21 eV above the valence-band top and 0.90 eV below the conduction-band bottom. It takes more than one electron at once (negative U), and there the charge 0 lies 0.11 eV higher.", "Counting from the valence-band top, the study from r²SCAN+rVV10's energies, in the same gap, has (0/−1) shallow, under 0.01 eV from the valence-band top by a hydrogen-like model.", "At a charge of −1, it has 3 Se at 2.57 Å and 1 As at 3.02 Å, where As had 3 Se at 2.44 to 2.49 Å. At a charge of +1, it has 5 Se at 2.36 to 2.82 Å, where As had 3 Se at 2.44 to 2.49 Å, and lies 0.6 Å off the site.", "The remaining notes are on the crystal's structure and ground state.", "Another structure of this formula, one from our own calculations in space group P1, whose strongest bonds, judged by their lengths, form layers, lies 34 meV per atom below the crystal.", "At its size, the gap in r²SCAN+rVV10 is typically 20 to 40% too narrow, by our tests, and can be under half the real one."]}, "run_times": {"this_property": ["Our DFT code, r²SCAN single point, 2 runs (10 atoms): 9 s (40 k-points) and 16 s (160 k-points) on 4 vCPUs (AMD EPYC).", "Our DFT code, r²SCAN single point with band energies (10 atoms, 108 k-points, bands at 159 k-points): 14 s on 16 vCPUs (AMD EPYC).", "Our DFT code, r²SCAN single point with band energies, 4 runs (10 atoms): from 14 s (108 k-points, bands at 20 k-points) to 19 s (96 k-points, bands at 4 k-points) on 4 vCPUs (AMD EPYC), summing to 66 s.", "Our DFT code, HSE06 single point with band energies (10 atoms, 81 k-points, bands at 10 k-points): 3.9 min on 16 vCPUs (AMD EPYC).", "Our DFT code, r²SCAN DFPT Γ-point phonons, permittivity and Born charges with their ground state (10 atoms, 108 k-points, 525-point k-mesh for the density and further k-points of its own for the field's response): 4.3 min on 16 vCPUs (AMD EPYC).", "Our DFT code, r²SCAN DFPT Γ-point phonons with their ground state (10 atoms, 432 k-points): 2.0 min on 16 vCPUs (AMD EPYC).", "pydefect, finite-size charge corrections, 11 runs: 2 to 4 s each on 4 vCPUs, summing to 35 s.", "Its runs, timed or not, include those on the perfect crystal, and the semilocal search for the defect's structures."]}}